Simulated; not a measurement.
{"formula": "BaLa2ZnO5", "space_group": "I4/mcm", "property": "the electronic and static permittivities, Born charges and optical vibrations at Γ", "method": {"name": "a repeat of the dielectric response, starting from the crystal as relaxed in r²SCAN", "program": "VASP 6.6.1", "run_in": "r²SCAN", "the_first_calculation_was_run_in": "r²SCAN", "as_run": ["VASP calculated the response to a field from finite fields, and the vibrations at Γ from displacements in r²SCAN, for the crystal as our DFT code relaxed it."], "by_quantity": ["birefringence: r²SCAN, of the electrons alone, at long wavelengths; in size", "refractive index: r²SCAN, of the electrons alone, at long wavelengths"], "the_first_calculation_in_general": "Perturbation theory gives the electronic permittivity and, except in most magnets, the Born charges. Where it can't take the ground state's functional, another stands in. Harmonic vibrations give the ions' part. Against measurements, r²SCAN's electronic permittivity was typically 5% off (HSE06's 2%), at worst 31% high or 66% low, and the top frequency 3%. Across 120 crystals, r²SCAN's static permittivity was typically 4% off below 20, and 21% above. Our DFT code gives the electrons' response and force constants. A repeat uses VASP. Our own scripts take slopes where runs give only forces or Berry phases, impose symmetry and sum rules, find the modes, and apply Gonze and Lee's formulas.", "caveats": ["VASP's response to a field is on a fixed k-mesh, and unlike our DFT code's has no test of its own error."]}, "notes": ["VASP calculated the response to a field from finite fields, and the vibrations at Γ from displacements in r²SCAN, for the crystal as our DFT code relaxed it.", "VASP's response to a field is on a fixed k-mesh, and unlike our DFT code's has no test of its own error. We set its finite fields up to 2.5 times as strong as those from which VASP warns of tunnelling."], "structure": {"cell": {"a": 6.905, "c": 11.588}, "sites": [["Ba", "4a", 0, 0, 0.25], ["La", "8h", 0.1747, 0.6747, 0], ["Zn", "4b", 0, 0.5, 0.25], ["O", "4c", 0, 0, 0], ["O", "16l", 0.1452, 0.6452, 0.3661]], "relaxed_in": "r²SCAN", "starting_structure": "a measured one from the Crystallography Open Database"}, "values": {"electronic_permittivity": 4.45, "static_permittivity": 31.4, "refractive_index": 2.109, "birefringence": 0.03, "lowest_optical_vibration_at_Γ_in_cm⁻¹": 66, "highest_vibration_at_Γ_without_the_longitudinal_shift_in_cm⁻¹": 621, "highest_vibration_at_Γ_with_the_longitudinal_shift_in_cm⁻¹": 627}, "notes_on_the_results": {"notes": ["Electronic permittivity ε∞, with the ions held: 4.49 in the plane of a and b and 4.36 along c, with a mean of 4.45. Well below the gap and above the vibrations, the mean gives a refractive index of 2.109, and the birefringence is 0.030, with the lower index for a field along c.", "Born charges in e, as means over directions: Ba +2.68 (principal values +2.51, +2.51 and +3.03), La +4.12 (principal values +3.60, +4.18 and +4.59), Zn +2.01 (principal values +1.72, +1.72 and +2.58), O1 −2.72 (principal values −3.09, −3.09 and −1.98), O2 −2.55 (principal values −3.16, −2.27 and −2.23).", "Static permittivity, with the ions free and the cell held: 34.7 in the plane of a and b and 24.9 along c, with a mean of 31.4. Of the 27.0 that the ions add to the mean, 9.29 comes from the vibration at 131 cm⁻¹ (kinetic energy 45% La, 29% Zn and 25% O), 6.09 from that at 162 cm⁻¹ (51% O and 48% La) and 3.35 from that at 205 cm⁻¹ (48% O and 42% Zn). The lowest vibration that adds 0.1 or more is at 93 cm⁻¹ (70% Ba and 27% La), and adds 0.51. The polar vibrations' mean frequency, weighted by what each adds and taken over inverse squares, is 146 cm⁻¹.", "Optical vibrations at Γ, without the longitudinal shift, run from 66 to 621 cm⁻¹, and number 51. The lowest one's kinetic energy is 72% Ba and 27% La, and the highest one's 100% O. With the field that a long polar wave brings, the highest frequency in any direction is 627 cm⁻¹, and that vibration's kinetic energy is 87% O."]}, "run_times": {"this_calculation": ["VASP, r²SCAN finite-field permittivity and Born charges with their ground state (18 atoms, 4×4×4 k-mesh): 1.9 h on 16 vCPUs (AMD EPYC).", "VASP, r²SCAN forces in one displaced cell for Γ phonons, 20 runs (18 atoms, 32 k-points): 4.3 to 31 min each on 16 vCPUs, summing to 2.9 h.", "Together these used 78 vCPU-hours."]}}